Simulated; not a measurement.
{"formula": "Ba3Gd2P4S16", "space_group": "Pbcn", "property": "a calculation that gave no result", "of": "the gap in a hybrid made for molecules, with unscreened exchange at long range", "method": {"name": "a long-range corrected hybrid, starting from the crystal as relaxed in r²SCAN", "program": "dft", "settings": {"hybrid": "CAM-B3LYP"}, "in_general": "CAM-B3LYP (Yanai et al., 2004) and LC-ωPBE (Vydrov and Scuseria, 2006) lack a crystal's screening. Spin–orbit coupling and zero-point motion are left out. Allowing for those, in our tests CAM-B3LYP's gaps were 1 to 3 eV too wide in semiconductors and main-group oxides, and LC-ωPBE's 4 to 5, reaching 5 and 7 with partly filled d shells. CAM-B3LYP was within about 1 eV in alkali halides and alkaline-earth fluorides. The DFT code gives the levels and the moments. Our own scripts find the band edges, taking levels between the k-mesh's points from a like hybrid of shorter range."}, "notes": ["Its times may leave out other runs that it had begun."], "structure": {"cell": {"a": 19.313, "b": 10.374, "c": 12.767}, "sites": [["Ba", "4c", 0, 0.1173, 0.25], ["Ba", "8d", 0.2275, 0.2109, 0.608], ["Gd", "8d", 0.0737, 0.3718, 0.8876], ["P", "8d", 0.1033, 0.4959, 0.1399], ["P", "8d", 0.131, 0.0616, 0.9518], ["S", "8d", 0.0176, 0.3881, 0.1004], ["S", "8d", 0.0323, 0.118, 0.9146], ["S", "8d", 0.0694, 0.32, 0.6686], ["S", "8d", 0.1464, 0.0687, 0.1117], ["S", "8d", 0.1497, 0.1158, 0.3948], ["S", "8d", 0.1526, 0.434, 0.2684], ["S", "8d", 0.1682, 0.4938, 0.5152], ["S", "8d", 0.1922, 0.2058, 0.8872]], "relaxed_in": "r²SCAN", "starting_structure": "a measured one from the Crystallography Open Database"}, "notes_on_the_results": {"notes": ["It was stopped before it finished."]}, "run_times": {"this_calculation": ["CAM-B3LYP single point, 2 runs (100 atoms, 2 k-points, spin-polarised): 3.7 to 4.4 h each on 32 vCPUs (AMD EPYC).", "The DFT code, double-range-separated hybrid single point with band energies, unfinished, 2 runs (100 atoms, 2 k-points, bands at 1 k-point, spin-polarised): 13 to 20 h each on 32 vCPUs (AMD EPYC).", "PBEsol+U single point (100 atoms, 2 k-points, spin-polarised): 76 s on 16 vCPUs (Intel Xeon).", "CAM-B3LYP single point, with its SCF unconverged (100 atoms, 2 k-points, spin-polarised): 35 min on 32 vCPUs (Intel Xeon).", "Together these used 1318 vCPU-hours."]}}